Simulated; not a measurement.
{"material": "amorphous La₀.₆Ga₀.₄O₁.₅ on monolayer WS₂", "family": "amorphous insulators on monolayer channels", "design": {"channel": "WS2", "host": "La", "guest": "Ga", "share": 0.4, "nitrogen": 0}, "what": "one periodic stack of amorphous La₀.₆Ga₀.₄O₁.₅ and monolayer WS₂, with two interfaces", "formula": "Ga18La26W12H8O70S24", "method": "A stack is periodic, with one perfect trigonal prismatic sheet of 12 formula units between the two faces of a film of the insulator. The film was melted and quenched alone by the learned potential PET-MAD, with every mass set to 25 u, and four hydrogens on each face, which extra anions balance (two H₂O in an oxide). Restraints kept it within 21 Å, the anions apart, and each hydrogen on an anion near its face. That potential, with D3's dispersion, laid the sheet on the film and set the stack's height. Then r²SCAN+rVV10 relaxed its atoms for up to about eight steps at Γ, and r²SCAN at one other k-point lined up the sheet and the film's middle by the potentials at their atoms. The insulator's edges are medians over 6 cells of the glass alone, which PET-MAD quenched and r²SCAN relaxed. They are from PBE0 with 1/ε∞ of exact exchange, in one snapshot of PET-MAD's zero-point and 300 K vibrations. The sheet is cut from the 2H crystal, as r²SCAN+rVV10 relaxes that. Its edges are the free sheet's in HSE06, each moved as spin–orbit coupling moves r²SCAN's. The code is our DFT code, but for the crystal, the spin–orbit shifts and the glass's ε∞, which are VASP's.", "check_against_measurements": {"summary": "This method failed its check, against 20 barriers for holes by photoemission on MoS₂ and WS₂ of one or more layers. A change of insulator was 1.31 eV off (root mean square), where 0.5 was allowed and predicting no change gives 1.28. The values were 1.0 eV off, and the worst, one each of TiO₂ and ZnO, 2.5 eV. Three changes of channel on silica were 0.95 eV off, against 0.57. Six conduction edges by internal photoemission were from 0.4 eV too low to 1.4 eV too high. These figures are from before hydrogen was tethered to the anions in the melt. The channel's gap, which the barrier for electrons subtracts, is unchecked, as are the density, the permittivity and the bonds.", "properties": {}}, "caveats": ["The barriers rest on the dipoles of the film's faces, which the potential and the assumed amount of hydrogen set, and the standard errors leave that out. The potential feels no long-range field, and nothing keeps a film unpolarised. So a stack's barriers are for the film's middle, between faces whose own can differ by 2 eV. An insulator that is grown on a sheet may meet it quite differently, and its screening of the sheet's gap isn't included.", "A stack has a gap if r²SCAN gives it over 0.3 eV at its one k-point. The others are averaged in, and the mean is unsound if they are the majority.", "By our own rule, a cell is partly crystallised if its cations' strongest Bragg peak is over half a perfect crystal's. Glassy ones have 0.15 to 0.4 of it, and some lie between.", "The hybrid's gaps of these glasses can miss those of real films by about 2 eV either way. Silica's is 9.9 eV against a measured 8.9 (Afanas'ev and Stesmans, 2000).", "The quick quench leaves defects in some films, such as molecules of water, or silicon with under four anions."], "this_stack": {"electron_barrier_ev": 2.398, "hole_barrier_ev": 0.872, "r2scan_gap_at_one_k_point_ev": 1.844}, "mean_of_all_stacks": {"electron_barrier_ev": 2.59, "hole_barrier_ev": 0.679, "percent_with_a_gap": 100.0}, "partly_crystallised": false, "strongest_bragg_peak_of_the_cations": 0.257, "closest_pair_across_without_hydrogen": {"atoms": "S–O", "angstrom": 2.8}, "hydrogens_on_no_anion": 0, "oxygens_with_two_or_more_hydrogens": 0, "quench_ps": 15.0, "structure_from_learned_potential": {"lattice_angstrom": [[10.97, 0.0, 0.0], [-5.485, 9.5, 0.0], [0.0, 0.0, 25.171]], "sites_fractional": [["W", 0.1592, 0.6463, 0.0635], ["S", 0.8281, 0.3125, 0.0008], ["S", 0.8248, 0.3137, 0.1244], ["W", 0.3271, 0.9785, 0.0623], ["S", 0.9943, 0.6465, 0.0003], ["S", 0.9911, 0.6464, 0.1244], ["W", 0.1602, 0.145, 0.0635], ["S", 0.8269, 0.8145, 0.0003], ["S", 0.826, 0.812, 0.1251], ["W", 0.3271, 0.479, 0.0636], ["S", 0.9945, 0.146, 0.003], ["S", 0.994, 0.1457, 0.1262], ["W", 0.4925, 0.812, 0.0629], ["S", 0.1578, 0.4778, 0.0034], ["S", 0.1601, 0.4794, 0.1257], ["W", 0.4933, 0.3111, 0.0613], ["S", 0.1599, 0.9789, 0.0013], ["S", 0.1601, 0.9782, 0.1248], ["W", 0.6601, 0.6472, 0.0621], ["S", 0.325, 0.3123, 0.0003], ["S", 0.3287, 0.3107, 0.1238], ["W", 0.827, 0.9792, 0.0635], ["S", 0.4913, 0.6449, 0.0007], ["S", 0.4941, 0.6464, 0.125], ["W", 0.6592, 0.1459, 0.0623], ["S", 0.3255, 0.81, 0.0005], ["S", 0.3263, 0.813, 0.1251], ["W", 0.8266, 0.4798, 0.0616], ["S", 0.4935, 0.1448, 0.9995], ["S", 0.4927, 0.1456, 0.1238], ["W", 0.9922, 0.8123, 0.0625], ["S", 0.66, 0.48, 0.9995], ["S", 0.6583, 0.4791, 0.1226], ["W", 0.9924, 0.3115, 0.0642], ["S", 0.6608, 0.9787, 0.0008], ["S", 0.6595, 0.9799, 0.1251], ["O", 0.5089, 0.1926, 0.5087], ["La", 0.5288, 0.1203, 0.295], ["O", 0.2379, 0.7554, 0.5334], ["La", 0.0495, 0.2724, 0.4423], ["O", 0.7318, 0.7467, 0.4276], ["O", 0.315, 0.0099, 0.5978], ["O", 0.0245, 0.2147, 0.7958], ["O", 0.3402, 0.3446, 0.3219], ["O", 0.0295, 0.2024, 0.278], ["O", 0.0772, 0.8271, 0.7231], ["O", 0.539, 0.4067, 0.4209], ["Ga", 0.6279, 0.7626, 0.6039], ["La", 0.0476, 0.935, 0.8127], ["O", 0.0418, 0.1351, 0.5187], ["O", 0.9769, 0.5193, 0.7136], ["O", 0.5187, 0.7033, 0.3503], ["La", 0.9311, 0.91, 0.4796], ["O", 0.3239, 0.4624, 0.7818], ["La", 0.2134, 0.5516, 0.5757], ["O", 0.5412, 0.7453, 0.8472], ["O", 0.244, 0.5424, 0.3072], ["Ga", 0.3327, 0.6104, 0.3735], ["O", 0.3876, 0.8586, 0.2645], ["O", 0.8813, 0.0433, 0.4251], ["O", 0.7097, 0.2933, 0.6265], ["La", 0.7946, 0.3345, 0.5294], ["Ga", 0.9517, 0.2978, 0.8409], ["O", 0.7652, 0.2627, 0.8345], ["O", 0.2864, 0.7115, 0.7409], ["O", 0.0433, 0.4469, 0.4931], ["La", 0.134, 0.4146, 0.7276], ["O", 0.7554, 0.9099, 0.6453], ["Ga", 0.8709, 0.1924, 0.3038], ["O", 0.8565, 0.5807, 0.5094], ["O", 0.9821, 0.4009, 0.6026], ["La", 0.7312, 0.6099, 0.3522], ["O", 0.2872, 0.4756, 0.6551], ["Ga", 0.2392, 0.0204, 0.4127], ["O", 0.512, 0.365, 0.8251], ["O", 0.2709, 0.1221, 0.7808], ["Ga", 0.8836, 0.0919, 0.7468], ["O", 0.2493, 0.7075, 0.3935], ["O", 0.4697, 0.0747, 0.7042], ["O", 0.729, 0.2739, 0.4352], ["O", 0.1513, 0.1577, 0.6212], ["Ga", 0.4194, 0.4437, 0.6237], ["O", 0.8321, 0.9173, 0.8364], ["O", 0.055, 0.4789, 0.8165], ["O", 0.9263, 0.5715, 0.3876], ["O", 0.4784, 0.7917, 0.6037], ["O", 0.0265, 0.5503, 0.2391], ["La", 0.8503, 0.4964, 0.7988], ["O", 0.967, 0.9865, 0.7289], ["Ga", 0.1915, 0.3626, 0.2857], ["La", 0.1186, 0.7138, 0.3135], ["La", 0.0868, 0.6822, 0.4569], ["La", 0.5077, 0.1565, 0.7972], ["O", 0.7718, 0.6585, 0.7823], ["Ga", 0.3963, 0.3067, 0.2527], ["La", 0.6535, 0.9186, 0.4022], ["O", 0.4381, 0.308, 0.663], ["O", 0.5184, 0.8002, 0.4787], ["O", 0.2933, 0.1074, 0.2653], ["La", 0.9278, 0.1365, 0.6061], ["O", 0.1722, 0.9502, 0.4812], ["La", 0.2265, 0.0696, 0.6861], ["La", 0.5212, 0.484, 0.7434], ["La", 0.2926, 0.3118, 0.8506], ["O", 0.8451, 0.5913, 0.6331], ["O", 0.317, 0.4105, 0.2279], ["O", 0.2646, 0.4914, 0.8905], ["O", 0.4288, 0.1005, 0.3915], ["O", 0.6174, 0.5763, 0.2679], ["O", 0.5451, 0.2905, 0.2341], ["La", 0.8343, 0.767, 0.6911], ["O", 0.6621, 0.3641, 0.7348], ["O", 0.7371, 0.1031, 0.5432], ["O", 0.0524, 0.7274, 0.8479], ["O", 0.1698, 0.7047, 0.6349], ["Ga", 0.8489, 0.6683, 0.5685], ["Ga", 0.8286, 0.3822, 0.3771], ["O", 0.6971, 0.0184, 0.7654], ["La", 0.7801, 0.4821, 0.2362], ["Ga", 0.3615, 0.3429, 0.3927], ["O", 0.3139, 0.4726, 0.4213], ["O", 0.6986, 0.3637, 0.3267], ["O", 0.9306, 0.2194, 0.6921], ["La", 0.5407, 0.6025, 0.4815], ["O", 0.6964, 0.049, 0.3236], ["O", 0.7861, 0.2467, 0.2481], ["O", 0.5901, 0.6012, 0.642], ["Ga", 0.686, 0.7631, 0.8057], ["La", 0.3049, 0.6878, 0.8355], ["O", 0.2289, 0.1856, 0.4265], ["O", 0.4508, 0.9478, 0.8425], ["O", 0.1224, 0.0893, 0.8894], ["La", 0.4924, 0.9587, 0.5379], ["La", 0.2662, 0.1607, 0.5415], ["O", 0.0105, 0.8432, 0.5771], ["Ga", 0.5471, 0.2421, 0.4385], ["Ga", 0.172, 0.8308, 0.5849], ["Ga", 0.5757, 0.2537, 0.6751], ["O", 0.6107, 0.7356, 0.737], ["La", 0.6748, 0.9953, 0.865], ["Ga", 0.1361, 0.7057, 0.7057], ["O", 0.1101, 0.8713, 0.3763], ["O", 0.7268, 0.7391, 0.548], ["O", 0.3829, 0.4361, 0.5518], ["Ga", 0.8803, 0.4458, 0.6498], ["La", 0.5257, 0.8765, 0.7021], ["O", 0.9481, 0.317, 0.3604], ["O", 0.9189, 0.1878, 0.9004], ["O", 0.9, 0.6722, 0.2898], ["La", 0.4736, 0.6546, 0.2579], ["H", 0.8085, 0.2205, 0.2145], ["H", 0.2031, 0.0769, 0.2817], ["H", 0.3574, 0.863, 0.2288], ["H", 0.0722, 0.5091, 0.2196], ["H", 0.1263, 0.0523, 0.9238], ["H", 0.2297, 0.4836, 0.9263], ["H", 0.981, 0.1478, 0.8996], ["H", 0.0395, 0.7134, 0.8858]]}, "structure_after_r2scan": {"lattice_angstrom": [[10.97, 0.0, 0.0], [-5.485, 9.5, 0.0], [0.0, 0.0, 25.171]], "sites_fractional": [["W", 0.1168, 0.5999, 0.0625], ["S", 0.7839, 0.2661, 0.9999], ["S", 0.7813, 0.2678, 0.1243], ["W", 0.284, 0.9335, 0.0622], ["S", 0.9507, 0.6008, 0.9993], ["S", 0.9496, 0.6015, 0.1232], ["W", 0.1175, 0.1004, 0.0633], ["S", 0.7834, 0.7687, 0.9993], ["S", 0.7832, 0.7663, 0.125], ["W", 0.2833, 0.4334, 0.0631], ["S", 0.9506, 0.0995, 0.0019], ["S", 0.9502, 0.0995, 0.1261], ["W", 0.4496, 0.767, 0.0618], ["S", 0.1146, 0.4311, 0.0016], ["S", 0.1168, 0.4339, 0.1257], ["W", 0.4497, 0.2666, 0.0624], ["S", 0.1173, 0.9341, 0.0005], ["S", 0.1168, 0.9324, 0.125], ["W", 0.6173, 0.6019, 0.0615], ["S", 0.2833, 0.268, 0.0004], ["S", 0.284, 0.2666, 0.1253], ["W", 0.7837, 0.9335, 0.0631], ["S", 0.4489, 0.5996, 0.9999], ["S", 0.4512, 0.6019, 0.1244], ["W", 0.6156, 0.1007, 0.0624], ["S", 0.2827, 0.7661, 0.9995], ["S", 0.2835, 0.7667, 0.1247], ["W", 0.7827, 0.4339, 0.0612], ["S", 0.4498, 0.1006, 0.9996], ["S", 0.4492, 0.1002, 0.1251], ["W", 0.9492, 0.7675, 0.0618], ["S", 0.6156, 0.4337, 0.9992], ["S", 0.6168, 0.4359, 0.1235], ["W", 0.9492, 0.2659, 0.0634], ["S", 0.6177, 0.9344, 0.0001], ["S", 0.6157, 0.9336, 0.1249], ["O", 0.5177, 0.1996, 0.5083], ["La", 0.5385, 0.1285, 0.2945], ["O", 0.2497, 0.7674, 0.5343], ["La", 0.0599, 0.2807, 0.4436], ["O", 0.7366, 0.7536, 0.4257], ["O", 0.3268, 0.0237, 0.5965], ["O", 0.0334, 0.2273, 0.7962], ["O", 0.3561, 0.3581, 0.3236], ["O", 0.0391, 0.2025, 0.2821], ["O", 0.0908, 0.8445, 0.7243], ["O", 0.5511, 0.4219, 0.4223], ["Ga", 0.6406, 0.7729, 0.6045], ["La", 0.0598, 0.9521, 0.8114], ["O", 0.0504, 0.1427, 0.519], ["O", 0.9892, 0.5366, 0.7159], ["O", 0.5222, 0.707, 0.346], ["La", 0.9367, 0.917, 0.4796], ["O", 0.3353, 0.4805, 0.7834], ["La", 0.2281, 0.5651, 0.5781], ["O", 0.5543, 0.7575, 0.8503], ["O", 0.2477, 0.5413, 0.3039], ["Ga", 0.3339, 0.616, 0.3704], ["O", 0.403, 0.8641, 0.2622], ["O", 0.8894, 0.0536, 0.4246], ["O", 0.7238, 0.3164, 0.6272], ["La", 0.8063, 0.3482, 0.5316], ["Ga", 0.9614, 0.311, 0.8409], ["O", 0.7756, 0.2756, 0.8365], ["O", 0.2981, 0.7261, 0.7424], ["O", 0.057, 0.4573, 0.495], ["La", 0.1447, 0.4304, 0.7283], ["O", 0.7674, 0.9214, 0.6456], ["Ga", 0.8876, 0.2063, 0.3082], ["O", 0.8726, 0.5933, 0.5108], ["O", 0.9977, 0.4172, 0.6052], ["La", 0.7269, 0.6104, 0.3514], ["O", 0.3024, 0.4895, 0.6577], ["Ga", 0.2532, 0.0365, 0.4073], ["O", 0.5223, 0.3802, 0.8274], ["O", 0.2837, 0.141, 0.7805], ["Ga", 0.8937, 0.1063, 0.7462], ["O", 0.2554, 0.7186, 0.3896], ["O", 0.4829, 0.0888, 0.7046], ["O", 0.7463, 0.299, 0.4369], ["O", 0.1694, 0.1768, 0.6209], ["Ga", 0.431, 0.4542, 0.6242], ["O", 0.8434, 0.9317, 0.837], ["O", 0.0684, 0.4936, 0.8194], ["O", 0.9354, 0.5939, 0.3866], ["O", 0.4896, 0.7992, 0.6031], ["O", 0.0505, 0.582, 0.2326], ["La", 0.8619, 0.512, 0.8005], ["O", 0.9791, 0.0029, 0.7281], ["Ga", 0.2057, 0.3584, 0.2851], ["La", 0.1214, 0.7346, 0.313], ["La", 0.0981, 0.6808, 0.4592], ["La", 0.516, 0.1705, 0.7976], ["O", 0.7852, 0.6737, 0.7837], ["Ga", 0.4427, 0.3461, 0.2542], ["La", 0.6626, 0.9234, 0.3996], ["O", 0.4516, 0.322, 0.6648], ["O", 0.5304, 0.815, 0.4772], ["O", 0.3275, 0.141, 0.2654], ["La", 0.9415, 0.1488, 0.6073], ["O", 0.1666, 0.9405, 0.47], ["La", 0.2408, 0.0832, 0.6849], ["La", 0.5303, 0.4974, 0.7431], ["La", 0.3038, 0.3288, 0.8509], ["O", 0.8673, 0.6133, 0.6344], ["O", 0.3259, 0.4136, 0.2258], ["O", 0.2766, 0.5097, 0.8982], ["O", 0.4473, 0.1188, 0.3906], ["O", 0.5982, 0.5441, 0.2645], ["O", 0.5671, 0.2915, 0.2276], ["La", 0.8456, 0.7798, 0.6924], ["O", 0.6749, 0.3786, 0.7367], ["O", 0.7489, 0.1177, 0.5474], ["O", 0.0687, 0.7469, 0.847], ["O", 0.1868, 0.7224, 0.637], ["Ga", 0.8644, 0.6835, 0.5691], ["Ga", 0.8429, 0.4016, 0.3776], ["O", 0.7074, 0.0314, 0.7658], ["La", 0.7946, 0.4857, 0.2361], ["Ga", 0.3726, 0.3571, 0.3945], ["O", 0.3221, 0.4867, 0.4209], ["O", 0.7114, 0.3753, 0.326], ["O", 0.9403, 0.236, 0.6928], ["La", 0.5483, 0.6142, 0.4823], ["O", 0.7096, 0.0666, 0.325], ["O", 0.8244, 0.2714, 0.2493], ["O", 0.6028, 0.612, 0.643], ["Ga", 0.697, 0.7741, 0.8077], ["La", 0.3206, 0.7009, 0.8359], ["O", 0.246, 0.1999, 0.43], ["O", 0.4649, 0.9629, 0.8438], ["O", 0.1383, 0.1032, 0.8904], ["La", 0.506, 0.9704, 0.5375], ["La", 0.2766, 0.1706, 0.5401], ["O", 0.0266, 0.8599, 0.5751], ["Ga", 0.5608, 0.2564, 0.439], ["Ga", 0.1846, 0.8429, 0.5858], ["Ga", 0.5901, 0.2688, 0.6766], ["O", 0.6199, 0.7476, 0.7392], ["La", 0.6894, 0.0129, 0.8632], ["Ga", 0.1484, 0.7222, 0.7074], ["O", 0.1562, 0.9313, 0.352], ["O", 0.738, 0.7485, 0.5481], ["O", 0.3943, 0.4458, 0.5524], ["Ga", 0.8955, 0.4634, 0.6514], ["La", 0.5341, 0.8866, 0.7021], ["O", 0.9644, 0.3375, 0.3628], ["O", 0.9453, 0.2149, 0.9032], ["O", 0.8926, 0.6794, 0.2875], ["La", 0.4674, 0.6568, 0.2566], ["H", 0.8645, 0.2536, 0.2182], ["H", 0.2464, 0.1059, 0.2886], ["H", 0.3613, 0.8669, 0.2286], ["H", 0.0966, 0.527, 0.2324], ["H", 0.1357, 0.054, 0.9224], ["H", 0.1826, 0.4658, 0.9126], ["H", 0.0012, 0.1682, 0.9002], ["H", 0.063, 0.7389, 0.8853]]}, "definitions": "The barrier for holes is the channel's valence edge less the insulator's, and that for electrons is the insulator's conduction edge less the channel's. By our own rule, the glass's valence edge passes over one filled level for every 20 anions, which in oxides usually puts it 0.2 to 0.7 eV under the highest, and with nitrogen can put it further. Its conduction edge passes over up to as many empty levels that are spread over fewer than ten atoms.", "run_times": ["r²SCAN and HSE06 on the channel in our DFT code, 2 runs (3 to 12 atoms): 22 to 28 s each on 16 vCPUs (AMD EPYC, Intel Xeon).", "melt, quench and vibrations of the glass with PET-MAD, 6 runs (100 atoms): 925 to 2,149 s each on 4 vCPUs (AMD EPYC, Intel Xeon).", "r²SCAN relaxation of the glass in our DFT code, 6 runs (100 atoms): 144 to 600 s each on 16 vCPUs (AMD EPYC).", "levels of the glass in our DFT code, once with HSE06 and twice with dielectric-dependent PBE0, 6 runs (100 atoms): 343 to 1,923 s each on 16 vCPUs (AMD EPYC, Intel Xeon).", "melt and quench of the film with PET-MAD, 16 runs (122 atoms): 1,922 to 2,741 s each on 4 vCPUs (AMD EPYC).", "relaxation of the sheet on the film with PET-MAD and D3, 16 runs (158 atoms): 393 to 560 s each on 4 vCPUs (AMD EPYC).", "r²SCAN+rVV10 relaxation of the stack in our DFT code, 16 runs (158 atoms): 78 to 249 s each on 16 vCPUs (AMD EPYC, Intel Xeon)."]}